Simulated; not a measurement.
{"formula": "CaSiO3", "space_group": "P-1", "property": "large polarons", "method": {"name": "r²SCAN, by Fröhlich's model and Feynman's solution of it, from the band masses, the Born charges and the vibrations at Γ", "program": "dft", "known_error": "In our tests on six simple semiconductors and halides, the electrons' coupling lay within 20% of the value that follows from measurements in five (listed by Devreese, arXiv:cond-mat/0004497) and was half of it in CuCl (whose measured phonon we took from memory), and holes, edges of d or f bands and compounds of Pb, Bi or Po weren't tested."}, "notes": ["Masses are in electron masses, at the polar phonons' energy from each band edge, and α is the Fröhlich coupling. The model leaves out short-range forces, which can trap a carrier whatever its α.", "The remaining notes are on the crystal's structure and ground state.", "A real form can lie above another if it is made at high pressure or temperature. DFT can also misrank two forms, as r²SCAN puts rutile above anatase, and hcp Co above bcc.", "The gap in r²SCAN is typically 20 to 30% too narrow, by our tests."], "caution": "Some of these results are doubtful; see the notes after them.", "values": {"electron_frohlich_coupling": 2.63, "electron_polaron_binding_meV": 171, "electron_polaron_mass_m_e": 0.86, "hole_frohlich_coupling": 8.12, "hole_polaron_binding_meV": null, "hole_polaron_mass_m_e": null, "mean_longitudinal_polar_phonon_meV": 63}, "structure": {"cell": {"a": 6.653, "b": 6.696, "c": 9.276, "alpha": 69.73, "beta": 83.48, "gamma": 75.99}, "sites": [["Ca", "2i", 0.0741, 0.4214, 0.3354], ["Ca", "2i", 0.238, 0.2554, 0.0005], ["Ca", "2i", 0.41, 0.7677, 0.3524], ["Si", "2i", 0.0428, 0.0219, 0.6988], ["Si", "2i", 0.2704, 0.7736, 0.9845], ["Si", "2i", 0.3927, 0.661, 0.7062], ["O", "2i", 0.0431, 0.7305, 0.4035], ["O", "2i", 0.1281, 0.6001, 0.0603], ["O", "2i", 0.1364, 0.0044, 0.8628], ["O", "2i", 0.1399, 0.1106, 0.264], ["O", "2i", 0.2449, 0.9012, 0.6135], ["O", "2i", 0.2677, 0.471, 0.7431], ["O", "2i", 0.386, 0.8432, 0.0946], ["O", "2i", 0.4127, 0.3831, 0.4058], ["O", "2i", 0.4534, 0.6898, 0.8648]], "relaxed_in": "r²SCAN", "starting_structure": "a measured one from the Crystallography Open Database"}, "ground_state": {"method": "r²SCAN", "program": "dft", "energy_above_hull_meV_per_atom": 14, "magnetic_order": "none"}, "notes_on_the_results": {"notes": ["ε∞ is 2.80 and ε₀ is 8.62, and 1/ε∞ − 1/ε₀, as a mean over directions, is 0.241. The longitudinal polar modes that screen most lie between 30 and 134 meV. One mean stands for them only roughly.", "Electrons, at Γ: the conductivity mass is 0.50, and α uses ⟨√m⟩² = 0.50. Summed over the polar modes, α is 2.63, and with a mean phonon of 63 meV the length √(ħ/2mω) is 11.0 Å. The polaron is bound by 171 meV, and its mass is 0.86.", "Holes, at Γ: the conductivity mass is 2.4, and α uses ⟨√m⟩² = 4.9. Summed over the polar modes, α is 8.12, and with a mean phonon of 63 meV the length √(ħ/2mω) is 3.5 Å. The polaron is bound by 628 meV, and its mass is 800. With the band's anisotropy, the coupling is taken to add to the polaron's mass as α = 12.46 would in a round band. By direction and band, the masses run from about 0.95 to 27 or more, so one mass stands for them only roughly. The polaron's binding and mass count as no value, since so strongly coupled a carrier may well trap itself and hop, which a large polaron's model doesn't describe.", "The remaining notes are on the crystal's structure and ground state.", "The crystal lies 14 meV per atom above another structure of this formula, a measured one (COD 9005777) in space group P-1 too but with its atoms arranged differently."]}, "run_times": {"this_property": ["r²SCAN DFPT Γ-point phonons, permittivity and Born charges with their ground state (30 atoms, 32 k-points): 27 min on 16 vCPUs (Intel Xeon).", "r²SCAN single point with band energies, 3 runs (30 atoms, 32 k-points): from 5 s (bands at 15 k-points) to 45 s (bands at 189 k-points) on 16 vCPUs, summing to 55 s.", "Together these used 7.4 vCPU-hours."]}}